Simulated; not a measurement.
{"formula": "La6SnO12", "space_group": "P-1", "property": "a calculation that gave no result", "of": {"calculation": "the electrons' response", "settings": {"functional": "hse06"}}, "method": {"name": "the electrons' response in HSE06, for the crystal as relaxed in r²SCAN", "program": "dft"}, "notes": ["The remaining notes are on the crystal's structure and ground state.", "r²SCAN can give a metal moments that are too large, or that the real one lacks, and can choose the wrong order."], "caution": "The crystal's structure or ground state is in some doubt; see the notes after the results.", "structure": {"cell": {"a": 6.768, "b": 6.866, "c": 6.971, "alpha": 98.91, "beta": 101.46, "gamma": 96.77}, "sites": [["La", "2i", 0.1483, 0.6084, 0.2817], ["La", "2i", 0.2963, 0.1352, 0.5986], ["La", "2i", 0.3901, 0.7045, 0.8585], ["Sn", "1a", 0, 0, 0], ["O", "2i", 0.0449, 0.7013, 0.9376], ["O", "2i", 0.0606, 0.9586, 0.2959], ["O", "2i", 0.154, 0.4407, 0.5753], ["O", "2i", 0.2965, 0.0647, 0.9554], ["O", "2i", 0.4119, 0.8224, 0.5612], ["O", "2i", 0.4566, 0.5986, 0.1808]], "relaxed_in": "r²SCAN", "starting_structure": "a calculated one from the Alexandria database"}, "ground_state": {"method": "r²SCAN", "program": "dft", "energy_above_hull_meV_per_atom": 102, "magnetic_order": "antiferromagnetic"}, "notes_on_the_results": {"notes": ["It was stopped before it finished.", "The remaining notes are on the crystal's structure and ground state.", "The crystal's relaxation began in space group R-3 with 19 atoms in the primitive cell, and didn't keep that symmetry.", "Against the structure on which the magnetic orders were first compared, the lowest one's relaxation strains the crystal by up to 3.3% and shifts atoms by up to 0.17 Å.", "The ground state's Fermi level lies about 0.2 eV below a gap of about 0.6 eV, with 2 holes between them for every 38 atoms. The crystal's carriers and moments are those of holes in its anions' p bands. A functional without exact exchange spreads such holes too far, and so can a hybrid on the same symmetric structure. A real crystal would probably trap them, on single anions or in bonds between two, and not be a magnetic metal."]}, "run_times": {"this_calculation": ["HSE06 single point (38 atoms, 16 k-points, spin-polarised): 1.8 min on 16 vCPUs (AMD EPYC).", "HSE06 DFPT permittivity and Born charges with their ground state, unfinished (38 atoms, 16 k-points, spin-polarised): 12 h on 32 vCPUs (AMD EPYC).", "Together these used 389 vCPU-hours."]}}